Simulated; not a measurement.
{"formula": "C11H14N2O4", "space_group": "P-1", "property": "Bader charges", "method": {"name": "r²SCAN+rVV10, with Bader's analysis of the density", "program": "our DFT code", "known_error": "In our tests on over 100 crystals, our DFT code's and VASP's mean charges of an element differed by 0.01 e in the median, and by about 0.3 e at most, in perchlorates, where our DFT code's match a calculation with all the electrons."}, "notes": ["Sites are numbered by element in the order of the structure's list, and are given only where an element's atoms differ by 0.05 e or more.", "A Bader charge is not an oxidation state: in a salt it's usually smaller, and in an alloy it also counts how the atoms share the space.", "Our own script averages the atoms' charges, and gives any maximum of the density on a bond between two like atoms of a non-metal or metalloid to those atoms."], "caution": "The crystal's structure or ground state is in some doubt; see the notes after the results.", "values": {"mean_charges_e": {"C": 0.16, "H": 0.12, "O": -0.75, "N": -0.19}, "charges_of_unlike_sites_e": {"C1": -0.02, "C2": -0.01, "C3": 0.66, "C4": 0.04, "C5": 0.11, "C6": 0.04, "C7": -0.02, "C8": 0.67, "C9": -0.02, "C10": 0.0, "C11": 0.28, "H1": 0.01, "H2": 0.13, "H3": 0.06, "H4": 0.0, "H5": 0.03, "H6": 0.01, "H7": 0.02, "H8": 0.01, "H9": 0.0, "H10": 0.0, "H11": 0.66, "H12": 0.1, "H13": 0.62, "H14": 0.0, "O1": -0.48, "O2": -1.2, "O3": -0.54, "O4": -0.77, "N1": -0.69, "N2": 0.3}, "mean_basin_volumes_Å3": {"C": 9.1, "H": 5.9, "O": 15.8, "N": 10.0}}, "structure": {"cell": {"a": 5.823, "b": 7.225, "c": 13.192, "alpha": 81.03, "beta": 80.21, "gamma": 87.07}, "sites": [["C", "2i", 0.0356, 0.2349, 0.3798], ["C", "2i", 0.0743, 0.5136, 0.805], ["C", "2i", 0.0843, 0.7035, 0.0345], ["C", "2i", 0.0951, 0.3527, 0.8764], ["C", "2i", 0.2138, 0.7479, 0.6441], ["C", "2i", 0.2449, 0.5681, 0.7187], ["C", "2i", 0.2643, 0.9149, 0.6955], ["C", "2i", 0.2993, 0.2387, 0.8635], ["C", "2i", 0.3792, 0.7506, 0.5406], ["C", "2i", 0.445, 0.4567, 0.7066], ["C", "2i", 0.4733, 0.2957, 0.7775], ["H", "2i", 0.0556, 0.1064, 0.4336], ["H", "2i", 0.0517, 0.8253, 0.9788], ["H", "2i", 0.0823, 0.3999, 0.1816], ["H", "2i", 0.0719, 0.3539, 0.4162], ["H", "2i", 0.1443, 0.9211, 0.7681], ["H", "2i", 0.1661, 0.2279, 0.3104], ["H", "2i", 0.2437, 0.0464, 0.6439], ["H", "2i", 0.3424, 0.8756, 0.4872], ["H", "2i", 0.3552, 0.6287, 0.5043], ["H", "2i", 0.4419, 0.902, 0.7126], ["H", "2i", 0.4654, 0.0202, 0.9082], ["H", "2i", 0.4139, 0.5096, 0.3571], ["H", "2i", 0.4391, 0.4049, 0.0676], ["H", "2i", 0.4381, 0.2458, 0.4507], ["O", "2i", 0.1667, 0.7618, 0.3161], ["O", "2i", 0.3162, 0.085, 0.9317], ["O", "2i", 0.2882, 0.9588, 0.1783], ["O", "2i", 0.4277, 0.686, 0.9323], ["N", "2i", 0.2791, 0.6125, 0.0214], ["N", "2i", 0.3148, 0.8131, 0.2407]], "relaxed_in": "r²SCAN+rVV10", "starting_structure": "a measured one from the Crystallography Open Database"}, "ground_state": {"method": "r²SCAN+rVV10", "program": "our DFT code", "energy_above_hull_meV_per_atom": 328, "magnetic_order": "none"}, "notes_on_the_results": {"notes": ["The remaining notes are on the crystal's structure and ground state.", "Its volume ends 6% smaller than in the measured structure from which it began. The calculation leaves out thermal and zero-point expansion.", "In our tests on crystals of molecules, so narrow a gap in r²SCAN+rVV10 was typically 25 to 40% narrower than HSE06's, which may itself be too narrow."]}, "run_times": {"this_property": ["Our DFT code, r²SCAN+rVV10 single point with Bader charges (62 atoms, 80 k-points): 43 s on 16 vCPUs (Intel Xeon)."]}}